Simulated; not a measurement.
{"formula": "Ni2HfSn", "space_group": "Fm-3m", "property": "surface energy and work function", "of": {"face": "(1 1 1)", "termination": "half a plane of Sn, with Ni at 0.90 Å beneath it as cut"}, "method": {"name": "r²SCAN on a slab", "program": "dft", "known_error": "In our r²SCAN tests, work functions were 0.2 eV too low on average and up to 0.7 (37 faces of 16 crystals), and five elements' mean surface energies within 21% of measurement; compounds' are untested."}, "notes": ["The slab has no spin, so any moment that Ni would take up at the face is left out.", "The surface stress is rough: in our test on one face of a metal, it went from 0.8 to 1.9 N/m with the mesh and the thickness.", "The cut leaves half of one plane on each side, and a face that ends in a whole plane can have very different values.", "The cut breaks 23.8 Ni–Sn (2.70 Å), 17.9 Hf–Sn (3.11 Å), 17.9 Ni–Ni (3.11 Å) and 11.9 Ni–Hf (2.70 Å) bonds per nm², for the two new faces together.", "The slab is bare and stoichiometric. A learned potential (PET-OMat) chose its cut and starting positions, from which r²SCAN relaxed it. A reconstruction may have been missed, and no other thickness was tried.", "The values leave out spin–orbit coupling.", "The remaining notes are on the crystal's structure and ground state.", "A real form can lie above another if it is made at high pressure or temperature. DFT can also misrank two forms, as r²SCAN puts rutile above anatase, and hcp Co above bcc."], "values": {"surface_energy_J_per_m2": 1.76, "work_function_eV": 4.72, "tensile_surface_stress_averaged_over_directions_N_per_m": 2.2, "outer_atoms_move_out_from_slab_middle_A": {"Sn": -0.11}}, "structure": {"cell": {"a": 6.227}, "sites": [["Ni", "8c", 0.25, 0.25, 0.25], ["Hf", "4a", 0, 0, 0], ["Sn", "4b", 0.5, 0.5, 0.5]], "relaxed_in": "r²SCAN", "starting_structure": "a measured one from the Crystallography Open Database", "slab": {"atoms": 32, "thickness_A": 14.4, "surface_cell": {"a": 4.4, "b": 7.63, "gamma": 90.0}}}, "ground_state": {"method": "r²SCAN", "program": "dft", "energy_above_hull_meV_per_atom": 71, "magnetic_order": "none"}, "notes_on_the_results": {"notes": ["Another cut of this face gives 1.93 J/m², as the mean of its two sides.", "The remaining notes are on the crystal's structure and ground state.", "Another structure of this formula, one from OQMD in space group P6_3/mmc, lies 25 meV per atom below the crystal."]}, "run_times": {"this_property": ["The learned potential PET-OMat, first guess at the structure, which DFT may not use (4 atoms): 8 s on 4 vCPUs (Intel Xeon).", "The learned potential PET-OMat, screening and relaxations of candidate slabs, 3 runs (at most 112 atoms): from 26 s (1 face) to 2.0 min (8 faces) on 16 vCPUs (AMD EPYC), summing to 3.1 min.", "r²SCAN relaxation in a fixed cell, 5 runs (cell with vacuum): from 21 s (20 atoms, 81 k-points, 4 steps) to 78 s (32 atoms, 45 k-points, 5 steps) on 16 vCPUs (AMD EPYC), summing to 4.0 min.", "r²SCAN single point, 6 runs: from 25 s (16 atoms, 169 k-points, cell with vacuum) to 74 s (40 atoms, 81 k-points, cell with vacuum) on 16 vCPUs (AMD EPYC), summing to 5.7 min.", "r²SCAN single point, 4 runs: from 21 s (4 atoms, 3,211 k-points) to 41 s (4 atoms, 3,510 k-points) on 4 vCPUs (AMD EPYC), summing to 2.0 min.", "Together these used 3.6 vCPU-hours.", "These runs were for 5 cuts of its faces together."]}}